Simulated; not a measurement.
{"formula": "Y3WO7", "space_group": "C222_1", "property": "infrared spectrum", "method": {"name": "r²SCAN+U (U = 3 eV on W), from the harmonic vibrations at Γ and the Born charges, with those charges from Berry phases, and with the electronic permittivity in HSE06", "program": "dft", "known_error": "In our tests of r²SCAN on 200 measured infrared and Raman lines of 41 crystals, half of the frequencies were within 1.6% and nine in ten within 7%, soft ones worst, but no intensity was compared with a measurement; none of those tests was on a magnet."}, "notes": ["In our tests HSE06's electronic permittivity was 5% below the measured one in MnO, and 7 to 25% below PBEsol+U's in four oxides.", "By symmetry, the optical modes are 14A, seen in Raman spectra alone; and 18B1 + 15B2 + 16B3, seen in both Raman and infrared spectra.", "Only a few kinds of bond are examined in naming a mode's motion, so it may also stretch others.", "The lines are at their harmonic, transverse frequencies. Stability away from Γ wasn't calculated. Intensities are areas, averaged over directions and for a mole of the formula as it's written. A relative one has the largest as 100, and is null where symmetry forbids the line. Brackets give the direction of the field that is absorbed. Only the main shares of the kinetic energy are given.", "The values leave out spin–orbit coupling.", "The remaining notes are on the crystal's structure and ground state.", "The gap in r²SCAN+U may be too narrow, but a U on Mo or W can also open a gap in a crystal that is really a metal.", "The magnetic orders were compared without spin–orbit coupling, which is strong on W, and can change which is lowest.", "r²SCAN+U can choose the wrong magnetic order, or give one to a crystal that really has none.", "A U can give moments to a compound with one d electron that really has none, as it does the metal SrVO₃, and VO₂, whose ions really pair."], "caution": "Some of these results are doubtful; see the notes after them.", "values": {"infrared_active_lines": 49, "strongest_line_cm-1": 280, "its_intensity_km_per_mol": 2224, "total_intensity_km_per_mol": 12147, "highest_polar_longitudinal_frequency_cm-1": 836, "lines": [{"frequency_cm-1": 13, "symmetry": "A", "relative_intensity": null, "raman_active": true, "kinetic_energy": "Y 92%"}, {"frequency_cm-1": 43, "symmetry": "B3 (∥ a)", "relative_intensity": 19, "raman_active": true, "kinetic_energy": "Y 85%"}, {"frequency_cm-1": 99, "symmetry": "B1 (∥ c)", "relative_intensity": 0, "raman_active": true, "kinetic_energy": "Y 57%, O 31%"}, {"frequency_cm-1": 99, "symmetry": "B2 (∥ b)", "relative_intensity": 0, "raman_active": true, "kinetic_energy": "Y 60%, W 31%"}, {"frequency_cm-1": 104, "symmetry": "B1 (∥ c)", "relative_intensity": 0, "raman_active": true, "kinetic_energy": "Y 58%, W 22%, O 21%"}, {"frequency_cm-1": 104, "symmetry": "A", "relative_intensity": null, "raman_active": true, "kinetic_energy": "Y 49%, W 34%, O 17%"}, {"frequency_cm-1": 122, "symmetry": "B2 (∥ b)", "relative_intensity": 0, "raman_active": true, "kinetic_energy": "O 52%, Y 47%"}, {"frequency_cm-1": 128, "symmetry": "B1 (∥ c)", "relative_intensity": 0, "raman_active": true, "kinetic_energy": "Y 51%, W 33%, O 16%"}, {"frequency_cm-1": 138, "symmetry": "B3 (∥ a)", "relative_intensity": 17, "raman_active": true, "kinetic_energy": "Y 69%, O 16%, W 16%"}, {"frequency_cm-1": 147, "symmetry": "B1 (∥ c)", "relative_intensity": 0, "raman_active": true, "kinetic_energy": "W 58%, O 22%, Y 20%"}, {"frequency_cm-1": 150, "symmetry": "A", "relative_intensity": null, "raman_active": true, "kinetic_energy": "Y 45%, W 42%"}, {"frequency_cm-1": 153, "symmetry": "B1 (∥ c)", "relative_intensity": 0, "raman_active": true, "kinetic_energy": "Y 73%, O 27%"}, {"frequency_cm-1": 165, "symmetry": "B1 (∥ c)", "relative_intensity": 0, "raman_active": true, "kinetic_energy": "Y 92%"}, {"frequency_cm-1": 174, "symmetry": "A", "relative_intensity": null, "raman_active": true, "kinetic_energy": "Y 94%"}, {"frequency_cm-1": 174, "symmetry": "B2 (∥ b)", "relative_intensity": 46, "raman_active": true, "kinetic_energy": "O 73%, Y 25%"}, {"frequency_cm-1": 179, "symmetry": "B1 (∥ c)", "relative_intensity": 6, "raman_active": true, "kinetic_energy": "O 66%, W 22%"}, {"frequency_cm-1": 185, "symmetry": "B3 (∥ a)", "relative_intensity": 16, "raman_active": true, "kinetic_energy": "Y 60%, W 22%, O 17%"}, {"frequency_cm-1": 194, "symmetry": "B1 (∥ c)", "relative_intensity": 0, "raman_active": true, "kinetic_energy": "Y 60%, O 39%"}, {"frequency_cm-1": 204, "symmetry": "B2 (∥ b)", "relative_intensity": 1, "raman_active": true, "kinetic_energy": "W 88%"}, {"frequency_cm-1": 215, "symmetry": "B2 (∥ b)", "relative_intensity": 0, "raman_active": true, "kinetic_energy": "O 60%, Y 39%"}, {"frequency_cm-1": 232, "symmetry": "B2 (∥ b)", "relative_intensity": 0, "raman_active": true, "kinetic_energy": "Y 83%"}, {"frequency_cm-1": 233, "symmetry": "B3 (∥ a)", "relative_intensity": 0, "raman_active": true, "kinetic_energy": "Y 94%"}, {"frequency_cm-1": 242, "symmetry": "A", "relative_intensity": null, "raman_active": true, "kinetic_energy": "Y 82%, O 18%"}, {"frequency_cm-1": 243, "symmetry": "B2 (∥ b)", "relative_intensity": 4, "raman_active": true, "kinetic_energy": "Y 68%, O 18%"}, {"frequency_cm-1": 257, "symmetry": "B1 (∥ c)", "relative_intensity": 0, "raman_active": true, "kinetic_energy": "O 100%"}, {"frequency_cm-1": 278, "symmetry": "B3 (∥ a)", "relative_intensity": 0, "raman_active": true, "kinetic_energy": "O 96%"}, {"frequency_cm-1": 280, "symmetry": "B1 (∥ c)", "relative_intensity": 100, "raman_active": true, "kinetic_energy": "O 81%, Y 18%"}, {"frequency_cm-1": 293, "symmetry": "B2 (∥ b)", "relative_intensity": 9, "raman_active": true, "kinetic_energy": "Y 66%, O 27%"}, {"frequency_cm-1": 308, "symmetry": "B1 (∥ c)", "relative_intensity": 4, "raman_active": true, "kinetic_energy": "O 92%"}, {"frequency_cm-1": 317, "symmetry": "B2 (∥ b)", "relative_intensity": 63, "raman_active": true, "kinetic_energy": "O 78%, Y 22%"}, {"frequency_cm-1": 318, "symmetry": "A", "relative_intensity": null, "raman_active": true, "kinetic_energy": "O 98%"}, {"frequency_cm-1": 322, "symmetry": "B3 (∥ a)", "relative_intensity": 0, "raman_active": true, "kinetic_energy": "O 99%"}, {"frequency_cm-1": 329, "symmetry": "A", "relative_intensity": null, "raman_active": true, "kinetic_energy": "O 91%"}, {"frequency_cm-1": 335, "symmetry": "B3 (∥ a)", "relative_intensity": 38, "raman_active": true, "kinetic_energy": "O 63%, Y 25%"}, {"frequency_cm-1": 347, "symmetry": "A", "relative_intensity": null, "raman_active": true, "kinetic_energy": "O 75%, W 15%"}, {"frequency_cm-1": 348, "symmetry": "A", "relative_intensity": null, "raman_active": true, "kinetic_energy": "O 78%, Y 19%"}, {"frequency_cm-1": 354, "symmetry": "B2 (∥ b)", "relative_intensity": 0, "raman_active": true, "kinetic_energy": "O 90%"}, {"frequency_cm-1": 358, "symmetry": "B3 (∥ a)", "relative_intensity": 1, "raman_active": true, "kinetic_energy": "O 99%"}, {"frequency_cm-1": 360, "symmetry": "B1 (∥ c)", "relative_intensity": 17, "raman_active": true, "kinetic_energy": "O 96%"}, {"frequency_cm-1": 379, "symmetry": "B3 (∥ a)", "relative_intensity": 62, "raman_active": true, "kinetic_energy": "O 88%"}, {"frequency_cm-1": 394, "symmetry": "B3 (∥ a)", "relative_intensity": 0, "raman_active": true, "kinetic_energy": "O 100%"}, {"frequency_cm-1": 401, "symmetry": "B1 (∥ c)", "relative_intensity": 0, "raman_active": true, "kinetic_energy": "O 97%"}, {"frequency_cm-1": 406, "symmetry": "A", "relative_intensity": null, "raman_active": true, "kinetic_energy": "O 100%"}, {"frequency_cm-1": 408, "symmetry": "B2 (∥ b)", "relative_intensity": 7, "raman_active": true, "kinetic_energy": "O 83%, Y 16%"}, {"frequency_cm-1": 440, "symmetry": "B2 (∥ b)", "relative_intensity": 27, "raman_active": true, "kinetic_energy": "O 88%"}, {"frequency_cm-1": 445, "symmetry": "A", "relative_intensity": null, "raman_active": true, "kinetic_energy": "O 100%"}, {"frequency_cm-1": 450, "symmetry": "B1 (∥ c)", "relative_intensity": 0, "raman_active": true, "kinetic_energy": "O 96%"}, {"frequency_cm-1": 482, "symmetry": "B3 (∥ a)", "relative_intensity": 9, "raman_active": true, "kinetic_energy": "O 93%"}, {"frequency_cm-1": 488, "symmetry": "B3 (∥ a)", "relative_intensity": 2, "raman_active": true, "kinetic_energy": "O 96%"}, {"frequency_cm-1": 490, "symmetry": "B1 (∥ c)", "relative_intensity": 22, "raman_active": true, "kinetic_energy": "O 94%", "motion": "stretches W–O"}, {"frequency_cm-1": 491, "symmetry": "B2 (∥ b)", "relative_intensity": 12, "raman_active": true, "kinetic_energy": "O 91%"}, {"frequency_cm-1": 497, "symmetry": "B1 (∥ c)", "relative_intensity": 0, "raman_active": true, "kinetic_energy": "O 100%"}, {"frequency_cm-1": 500, "symmetry": "B3 (∥ a)", "relative_intensity": 12, "raman_active": true, "kinetic_energy": "O 98%"}, {"frequency_cm-1": 505, "symmetry": "B2 (∥ b)", "relative_intensity": 0, "raman_active": true, "kinetic_energy": "O 98%", "motion": "stretches W–O"}, {"frequency_cm-1": 544, "symmetry": "A", "relative_intensity": null, "raman_active": true, "kinetic_energy": "O 100%"}, {"frequency_cm-1": 563, "symmetry": "A", "relative_intensity": null, "raman_active": true, "kinetic_energy": "O 96%", "motion": "stretches W–O"}, {"frequency_cm-1": 586, "symmetry": "B2 (∥ b)", "relative_intensity": 18, "raman_active": true, "kinetic_energy": "O 95%"}, {"frequency_cm-1": 618, "symmetry": "B3 (∥ a)", "relative_intensity": 16, "raman_active": true, "kinetic_energy": "O 99%"}, {"frequency_cm-1": 653, "symmetry": "B1 (∥ c)", "relative_intensity": 15, "raman_active": true, "kinetic_energy": "O 99%", "motion": "stretches W–O"}, {"frequency_cm-1": 655, "symmetry": "B3 (∥ a)", "relative_intensity": 0, "raman_active": true, "kinetic_energy": "O 100%", "motion": "stretches W–O"}, {"frequency_cm-1": 657, "symmetry": "B1 (∥ c)", "relative_intensity": 0, "raman_active": true, "kinetic_energy": "O 100%", "motion": "stretches W–O"}, {"frequency_cm-1": 775, "symmetry": "A", "relative_intensity": null, "raman_active": true, "kinetic_energy": "O 100%", "motion": "stretches W–O"}, {"frequency_cm-1": 836, "symmetry": "B3 (∥ a)", "relative_intensity": 0, "raman_active": true, "kinetic_energy": "O 99%", "motion": "stretches W–O"}]}, "structure": {"cell": {"a": 7.409, "b": 10.46, "c": 7.416}, "sites": [["Y", "4a", 0.0027, 0, 0], ["Y", "8c", 0.2332, 0.2659, 0.7504], ["W", "4a", 0.5001, 0, 0], ["O", "4b", 0, 0.1312, 0.25], ["O", "4b", 0, 0.5736, 0.25], ["O", "4b", 0, 0.864, 0.25], ["O", "8c", 0.1972, 0.3771, 0.029], ["O", "8c", 0.1988, 0.3775, 0.4718]], "relaxed_in": "r²SCAN+U (U = 3 eV on W)", "starting_structure": "a calculated one from the Alexandria database"}, "ground_state": {"method": "r²SCAN+U", "program": "dft", "energy_above_hull_meV_per_atom": 15, "magnetic_order": "ferromagnetic", "kind_of_order_is_decided_in_this_method": false}, "notes_on_the_results": {"notes": ["The Born charges, as means over directions and each element's atoms, are 3.95 for Y, 6.49 for W and −2.62 for O. A line's dipole needn't follow from the mean Born charges, since their principal values run from −4.38 to −1.63 for O.", "The lowest vibration at Γ, at 13 cm⁻¹, is too near zero to tell whether the crystal would distort.", "The remaining notes are on the crystal's structure and ground state.", "The crystal's structure is within 0.1 Å of space group Cmcm.", "The lowest calculated mixture of competing phases rests on the fitted energy of W, with which that metal's compounds are usually off by 0.1 eV for each of its atoms, and seldom by over 0.3. Alloys and other metal-rich compounds of W are left out in r²SCAN+U, and one of them might lower the mixture.", "The magnetic order is undecided, since the lowest states are too close to rank with confidence.", "The gap depends on the order: in r²SCAN+U and on the same k-points, another state, with opposed spins and no net moment, has a gap that is 0.16 eV wider."]}, "run_times": {"this_property": ["r²SCAN+U finite-difference Γ-point phonons with their ground state (22 atoms, 60 k-points, spin-polarised): 19 min on 16 vCPUs (AMD EPYC).", "r²SCAN+U single point with Berry-phase polarisation, 37 runs (22 atoms, 100 k-points, spin-polarised): 80 s to 4.6 min each on 16 vCPUs, summing to 81 min.", "HSE06 single point (22 atoms, 16 k-points, spin-polarised): 4.3 min on 16 vCPUs (Intel Xeon).", "HSE06 DFPT permittivity and Born charges with their ground state (22 atoms, 16 k-points, spin-polarised): 23 min on 32 vCPUs (AMD EPYC).", "Together these used 40 vCPU-hours."]}}